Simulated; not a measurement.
{"formula": "K2TcBr5Cl", "space_group": "I4mm", "property": "magnetic ground state among collinear orders", "method": {"name": "r²SCAN+rVV10", "program": "dft", "known_error": "On insulators without a U in our tests, it told rightly whether a magnet has a net moment or is an antiferromagnet in 124 of 135, missed measured ordered moments by 0.4 μB on average, and gave an order to 9 of 22 that really have none. Its competing phases and elements may have used any of our builds. Put on one zero, their energies agreed within 0.13 meV per atom in nine of ten, but about one magnetic run in fifty ended in another state."}, "notes": ["The moments are spins alone, and a site's is that within a sphere whose radius is about 0.4 of its atom's shortest bond. That holds only a third to three quarters of a 4d or 5d ion's spin.", "A label such as Br1 counts that element's sites, in the structure's order.", "Without a U, the gap in r²SCAN+rVV10 of a compound with moments on an open d shell can be several times too narrow."], "caution": "Some of these results are doubtful; see the notes after them.", "structure": {"cell": {"a": 7.259, "c": 10.075}, "sites": [["K", "4b", 0, 0.5, 0], ["Tc", "2a", 0, 0, 0.2481], ["Br", "2a", 0, 0, 0.4963], ["Br", "8c", 0.245, 0.245, 0.2499], ["Cl", "2a", 0, 0, 0.0136]], "relaxed_in": "r²SCAN+rVV10", "starting_structure": "a calculated one from the Alexandria database"}, "values": {"magnetic_order": "antiferromagnetic", "kind_of_order_is_decided_in_this_method": true, "net_moment_μB_per_formula_unit": 0.0, "site_moments_μB": {"Tc": [2.07, -2.07], "Br1": [0.03, -0.03], "Cl": [0.05, -0.05]}, "list_of_orders": [{"order": "the ground state's order (spins opposed in half of the Tc–Tc pairs at 7.19 Å and all at 7.26 Å)", "energy_meV_per_magnetic_atom": -15.7}, {"order": "spins opposed in all of the Tc–Tc pairs at 7.19 Å and none at 7.26 Å", "energy_meV_per_magnetic_atom": -14.8}, {"order": "spins opposed in half of the Tc–Tc pairs at 7.19 Å and half at 7.26 Å", "energy_meV_per_magnetic_atom": -11.7}, {"order": "parallel spins", "energy_meV_per_magnetic_atom": 0}]}, "ground_state": {"method": "r²SCAN+rVV10", "program": "dft", "energy_above_hull_meV_per_atom": 8}, "notes_on_the_results": {"notes": ["By their coarse meshes of k-points, the list's energies can be several meV off.", "Spins are opposed in half of the Tc–Tc pairs at 7.19 Å and in all at 7.26 Å. The spins form alternating (110) layers, 5.1 Å apart. With its spins parallel, the net moment is 3.00 μB per formula unit, which counts the spin outside the spheres too.", "This is the lowest state found from five collinear starts. The list's distances and energies, per Tc, are from rougher runs with fewer k-points, on the structure relaxed from parallel spins. With the full k-points, and relaxed only where that promised a gain, this state lies 15.5 meV per Tc below parallel spins. Relaxing this order promised next to no gain, so its structure is the one to which the parallel start relaxed. The list leaves out the state without moments, which lies at +1478."]}}